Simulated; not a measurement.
{"formula": "Zn2TeSe", "space_group": "I-42d", "property": "band gap", "method": {"name": "HSE06, without phonons or spin–orbit coupling, but for the values that name the coupling", "program": "dft", "known_error": "In our tests on 150 semiconductors to which it gave 1 to 4 eV, HSE06 missed the measured gap by 0.3 eV on average, and was up to about 1 eV too narrow in ionic ones."}, "notes": ["The change that spin–orbit coupling makes to the gap is from HSE06 made self-consistent with it.", "In our tests on 16 gaps under 4 eV, HSE06 with the coupling was 0.2 eV narrower than measured on average, and it can be 1 eV narrower in an ionic crystal."], "caution": "The crystal's structure or ground state is in some doubt; see the notes after the results.", "values": {"band_gap_eV": 2.29, "gap_type": "direct", "valence_top_at": "Γ", "conduction_bottom_at": "Γ", "least_direct_gap_eV": 2.29, "band_gap_with_spin_orbit_eV": 2.08, "least_direct_gap_with_spin_orbit_eV": 2.08}, "measured": ["Measured on ZnSe0.5Te0.5 (alloy, F-43m): band gap 2.3 eV.", "Measured on ZnSe0.5Te0.5 (alloy, F-43m): band gap 2.12 eV."], "structure": {"cell": {"a": 5.86, "c": 11.714}, "sites": [["Zn", "8d", 0.2739, 0.25, 0.125], ["Te", "4a", 0, 0, 0], ["Se", "4b", 0, 0, 0.5]], "relaxed_in": "r²SCAN+rVV10", "starting_structure": "a calculated one from the Alexandria database"}, "ground_state": {"method": "r²SCAN+rVV10", "program": "dft", "energy_above_hull_meV_per_atom": 14, "band_gap_eV": 1.77, "band_gap_with_spin_orbit_eV": 1.58, "magnetic_order": "none"}, "notes_on_the_results": {"notes": ["The remaining notes are on the crystal's structure and ground state.", "Learned potentials relaxed some other structures of this formula and put them higher, and DFT didn't calculate them, so one may still be lower."]}, "run_times": {"this_property": ["HSE06 single point with band energies (8 atoms, 75 k-points, bands at 1 k-point): 78 s on 16 vCPUs (Intel Xeon).", "HSE06 single point (8 atoms, 16 k-points): 12 s on 16 vCPUs (AMD EPYC).", "HSE06+SOC single point (8 atoms, 16 k-points): 64 s on 16 vCPUs (Intel Xeon).", "Together these used 41 vCPU-minutes."]}}